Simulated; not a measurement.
{"formula": "La2Cu5Si3", "space_group": "Ibam", "property": "relaxed structure and formation energy", "method": {"name": "r²SCAN", "program": "dft", "known_error": "On alloys and other crystals with few anions or none in our tests, it missed measured formation enthalpies by 0.05 eV per atom and volumes by 1.5% on average. Its competing phases and elements may have used any of our builds. Put on one zero, their energies agreed within 0.13 meV per atom in nine of ten, but about one magnetic run in fifty ended in another state."}, "notes": ["A learned potential took the relaxation's first steps, and DFT finished it. No distortion of lower symmetry was looked for, except any that an order of spins or orbitals brings, so the crystal may be unstable against one.", "The hull is built from a list of measured and predicted phases of these elements, in the same method. Most of those were relaxed by a learned potential and then loosely by DFT, which in a few left the potential's cell as it was.", "In our tests the cohesive energies of 22 transition metals missed by 0.4 eV per atom on average, and a compound carries its elements' errors in proportion.", "The states at the Fermi level are averaged over about 0.1 eV.", "A label such as Cu1 counts that element's sites, in the structure's order.", "The formation energy is relative to double hcp La, fcc Cu and diamond Si.", "Our list of phases has no other structure of this formula, so none was compared."], "structure": {"cell": {"a": 9.756, "b": 11.789, "c": 5.951}, "sites": [["La", "8j", 0.2495, 0.3747, 0], ["Cu", "4a", 0, 0, 0.25], ["Cu", "8g", 0, 0.2423, 0.25], ["Cu", "8j", 0.1252, 0.619, 0], ["Si", "4b", 0.5, 0, 0.25], ["Si", "8j", 0.1298, 0.126, 0]], "relaxed_in": "r²SCAN", "before_relaxation": {"source": "a calculated one from the Alexandria database", "space_group": "Ibam", "cell": {"a": 9.778, "b": 11.885, "c": 5.967}, "sites": [["La", "8j", 0.2479, 0.3749, 0], ["Cu", "4a", 0, 0, 0.25], ["Cu", "8g", 0, 0.2401, 0.25], ["Cu", "8j", 0.1242, 0.6199, 0], ["Si", "4b", 0.5, 0, 0.25], ["Si", "8j", 0.132, 0.1249, 0]]}}, "values": {"formation_energy_eV_per_atom": -0.472, "energy_above_hull_meV_per_atom": 41, "cohesive_energy_eV_per_atom": 4.61, "band_gap_eV": 0.0, "states_at_fermi_level_per_eV_per_atom": 0.51, "unenhanced_sommerfeld_coefficient_mJ_per_K2_per_mol_of_atoms": 1.2, "density_g_per_cm3": 6.6, "volume_Å3_per_atom": 17.11, "magnetic_order": "none", "dimensions_of_bonding": 3, "is_polar": false, "nearest_neighbours_Å": {"Cu–Si": 2.38, "La–Cu": 3.13}, "neighbours": {"La": "10 Cu at 3.13 to 3.25 Å and 6 Si at 3.16 to 3.21 Å [1 more Si at 3.71 Å]", "Cu1": "4 Si at 2.45 Å, 4 Cu (2 at 2.86 and 2 at 2.98 Å) and 4 La at 3.22 Å", "Cu2": "2 Si at 2.39 Å, 5 Cu (2 at 2.53, 1 at 2.86 and 2 at 2.98 Å) and 4 La (2 at 3.18 and 2 at 3.25 Å) [1 more Si at 3.04 Å]", "Cu3": "3 Si (2 at 2.38 and 1 at 2.39 Å), 2 Cu at 2.53 Å and 4 La (1 at 3.13, 2 at 3.21 and 1 at 3.25 Å)", "Si1": "4 Cu at 2.38 Å, 2 Si at 2.98 Å and 4 La at 3.21 Å [2 more Cu at 3.04 Å]", "Si2": "5 Cu (3 at 2.39 and 2 at 2.45 Å) and 4 La (1 at 3.16, 1 at 3.19 and 2 at 3.20 Å) [1 more La at 3.71 Å]"}, "lowest_mixture_of_other_formulas": [{"formula": "LaCu2Si2", "space_group": "I4/mmm", "share_of_atoms": 0.404, "formation_energy_eV_per_atom": -0.615, "structure_is_from": "the Materials Project"}, {"formula": "La3Cu4Si4", "space_group": "Immm", "share_of_atoms": 0.381, "formation_energy_eV_per_atom": -0.652, "structure_is_from": "Alexandria"}, {"formula": "LaCu13", "space_group": "Fm-3c", "share_of_atoms": 0.215, "formation_energy_eV_per_atom": -0.077, "structure_is_from": "the Materials Project"}], "energy_above_that_mixture_meV_per_atom": 41}, "notes_on_the_results": {"notes": ["The relaxed crystal is itself among the listed phases, one from Alexandria.", "No lower state came from starting with parallel or opposed spins."]}, "run_times": {"relaxation_and_ground_state": ["The learned potential PET-MAD, first guess at the structure, which DFT may not use (20 atoms): 11 s on 4 vCPUs (AMD EPYC).", "r²SCAN single point, 2 runs (20 atoms): 11 s (96 k-points, light settings) and 18 s (32 k-points, spin-polarised) on 4 vCPUs (AMD EPYC).", "r²SCAN single point, 9 runs: from 22 s (20 atoms, 96 k-points, spin-polarised, light settings) to 63 s (40 atoms, 48 k-points, spin-polarised, light settings) on 16 vCPUs (Intel Xeon), summing to 5.2 min.", "r²SCAN relaxation (20 atoms, 144 k-points, 5 steps): 23 s on 16 vCPUs (Intel Xeon).", "r²SCAN single point with band energies (20 atoms, 144 k-points, bands at 137 k-points): 31 s on 16 vCPUs (Intel Xeon).", "Together these used 1.7 vCPU-hours."]}}